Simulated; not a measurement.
{"material": "amorphous SiO₂/largely crystalline HfO₂ with an oxide layer of 75% Ca and 25% La", "family": "dipole layers between amorphous silica and largely crystalline hafnia", "design": {"dopant": "La", "codopant": "Ca", "share": 75}, "added_cations_1e14_per_cm2": {"Ca": 5.44, "La": 1.81}, "method": "Learned potentials made this structure. NEP89 quenched the two films, and PET-MAD relaxed them, and then, with every mass set to 25 u, melted the middle of the stack at 5000 K, held it at 3200 K for 4.5 ps, cooled it to 1400 K in 9 ps and then to 100 K, and relaxed it. r²SCAN at 500 eV (PAW, Γ point, dipole correction) then relaxed it for up to 12 steps, towards 0.12 eV/Å. Atoms tagged 0 stayed where the potentials put them, and those tagged 2 moved as one body. The undoped stacks' and crystalline oxides' values were calculated beforehand in the DFT code, with the same PAW files. A threshold shift is the vacuum step of a blank, which is the same stack with a layer of HfO₂, less this stack's.", "check_against_measurements": "This method missed its check: for six elements, differences between mean shifts were 0.32 V off, where 0.25 was allowed and predicting no change gives 0.44. That supports a large change's direction, and not its size. The other quantities are unchecked. No measured shift was compared for Ca.", "limits": "There is no silicon channel, gate metal or fixed charge, and the layer was put at the interface by hand. The potentials have no explicit long-range electrostatics. PET-MAD's energies favour large dipoles more than r²SCAN's do, so it probably exaggerates differences between layers. The slab's free faces can set its gap. The melt's height is fixed by an assumed volume for each oxide, which the added thickness mostly repeats.", "note": "This is one small glass. Its step scatters from glass to glass by 0.6 to 1.2 V, depending on the layer, so only the mean of many is a prediction. A state's shares are as the DFT code divides it among the atoms, and another division would give other shares.", "zero_of_the_shifts": "The blank only adds HfO₂ to HfO₂, which should shift nothing, yet its vacuum step lies 0.26 ± 0.05 V from that of the stack with no layer, for an unknown cause. So the zero of these shifts is unsure by about that much, and those from the blank were mostly more negative than the measured ones.", "threshold_shift_of_all_cells_V": {"mean": -0.811, "standard_error": 0.077, "cells": 128, "mean_from_the_stack_with_no_layer": -0.547}, "r2SCAN": {"vacuum_step_hafnia_less_silica_eV": -1.462, "slab_gap_eV": 3.899, "highest_filled_state_shares": {"O": 0.85, "Si": 0.01, "Hf": 0.01, "Ca": 0.03, "La": 0.1}, "lowest_empty_state_shares": {"O": 0.4, "Si": 0.0, "Hf": 0.59, "Ca": 0.0, "La": 0.0}, "threshold_shift_V": 0.436, "largest_force_left_eV_per_angstrom": 0.084, "dopants": {"Ca": {"effective_coordination_number": 4.75, "oxygen_bond_angstrom": 2.37, "share_of_its_oxygens_on_Si": 0.35, "share_of_its_oxygens_on_Hf": 0.6}, "La": {"effective_coordination_number": 4.95, "oxygen_bond_angstrom": 2.383, "share_of_its_oxygens_on_Si": 0.3, "share_of_its_oxygens_on_Hf": 0.6}}, "Si_O_Si_bridges": 45, "oxygens_on_one_Si": 6, "O_O_bonds": 0}, "structure_from_the_learned_potentials": {"cell_angstrom": [10.5, 10.5, 29.0], "elements": "O Si O Si O O O O O O Si O Si O O O O Si O Si O O O Si O O Si O O O O Si Si Si O O Si O Si O O O O O O O Si Si Si O Si O Si Si O Si O O O O Si O Si Si O O O O O O Si O O Hf O O O O O O O Hf O O Hf O O Hf Hf Hf Hf O O O O O Hf O O O O O Hf O Hf Hf Hf O Hf O Hf Hf O O O Hf O Hf Hf O O O O Hf O O O O O O Hf O O Hf O O Hf O O Hf Hf O O O O O Ca Ca O O Ca O Ca O Ca Ca O O La O La", "tags": "10001100010110110101101110011001111100011100111000100111100001000000010011211212221112221112221121211221212112211211211221221222211222112112221111111111111111111", "positions_angstrom": [[1.073, 3.135, 10.374], [8.499, 0.38, 6.525], [6.005, 5.307, 8.117], [9.253, 5.872, 7.06], [9.707, 10.455, 12.26], [7.021, 3.624, 9.913], [2.183, 1.842, 8.306], [8.112, 10.235, 7.968], [0.698, 2.908, 6.385], [6.285, 9.057, 9.555], [9.8, 2.844, 7.232], [10.109, 6.232, 10.818], [0.972, 1.853, 9.398], [5.594, 0.103, 7.499], [2.914, 3.034, 12.139], [9.86, 8.779, 10.089], [1.512, 9.627, 7.974], [6.538, 8.18, 10.9], [10.091, 1.973, 8.569], [9.248, 7.26, 9.911], [4.437, 3.929, 9.998], [7.318, 10.379, 5.513], [6.639, 1.048, 9.803], [4.374, 3.554, 11.596], [6.873, 8.91, 12.296], [7.854, 5.862, 6.228], [1.434, 7.113, 6.211], [1.212, 0.171, 15.856], [2.806, 8.414, 9.929], [1.994, 0.681, 5.945], [9.397, 4.352, 7.599], [2.789, 8.513, 11.556], [9.314, 1.531, 12.696], [1.285, 3.32, 11.972], [3.796, 9.514, 12.258], [5.338, 7.1, 11.159], [5.011, 2.874, 6.31], [5.503, 6.865, 6.01], [4.252, 7.87, 6.018], [7.792, 7.203, 10.582], [2.977, 7.001, 12.188], [0.87, 0.51, 10.28], [9.069, 6.907, 8.323], [4.816, 9.271, 5.302], [1.257, 9.016, 11.926], [4.676, 4.882, 12.466], [6.94, 2.268, 10.807], [2.5, 8.381, 8.366], [2.096, 2.129, 6.701], [8.59, 2.023, 6.503], [4.521, 6.51, 12.444], [5.71, 4.23, 5.729], [5.738, 3.947, 8.993], [10.043, 5.816, 12.422], [8.366, 2.096, 11.505], [0.128, 9.814, 11.057], [0.837, 4.77, 12.528], [1.685, 7.072, 7.83], [0.053, 6.23, 6.092], [9.991, 10.393, 6.219], [1.025, 9.971, 6.444], [5.641, 2.496, 11.842], [6.66, 10.376, 8.68], [6.28, 5.552, 6.516], [3.852, 8.416, 7.484], [5.303, 1.534, 5.428], [3.381, 3.003, 6.276], [5.571, 2.79, 7.855], [1.128, 8.597, 5.616], [8.698, 5.196, 13.06], [5.718, 0.02, 5.875], [2.946, 6.941, 5.525], [2.694, 2.86, 18.444], [8.315, 8.771, 17.103], [6.462, 9.177, 21.878], [4.648, 5.267, 20.064], [10.11, 7.847, 17.562], [6.46, 3.93, 21.88], [1.138, 4.387, 16.177], [8.212, 3.604, 23.69], [8.212, 8.855, 23.691], [4.71, 5.044, 22.173], [1.383, 7.893, 15.682], [1.277, 0.429, 19.952], [9.856, 1.056, 19.516], [9.961, 9.178, 21.875], [1.218, 1.162, 23.638], [8.21, 10.293, 22.165], [1.209, 4.211, 18.111], [3.142, 1.219, 19.526], [8.337, 3.909, 18.261], [9.964, 1.203, 21.684], [4.712, 1.162, 23.637], [2.958, 3.931, 21.88], [7.98, 2.262, 19.326], [8.935, 9.685, 15.509], [4.712, 10.292, 22.166], [4.696, 10.378, 20.007], [1.209, 3.602, 23.698], [7.99, 7.183, 15.947], [4.853, 8.641, 16.087], [6.461, 6.454, 21.688], [2.96, 7.708, 23.27], [8.266, 5.255, 20.087], [2.96, 2.455, 23.265], [4.579, 4.024, 18.228], [9.961, 2.457, 23.266], [3.032, 5.481, 17.942], [1.184, 9.212, 17.246], [1.206, 8.855, 23.692], [1.211, 5.042, 22.173], [9.906, 6.796, 19.476], [6.602, 10.063, 17.931], [2.963, 1.208, 21.678], [8.249, 10.395, 20.13], [2.866, 6.79, 19.519], [4.707, 3.602, 23.694], [6.495, 6.39, 19.607], [4.655, 9.232, 17.907], [9.964, 3.927, 21.879], [8.204, 1.165, 23.635], [1.252, 5.288, 19.94], [1.217, 6.414, 23.642], [1.21, 10.294, 22.165], [8.017, 7.638, 19.071], [2.966, 6.458, 21.686], [2.959, 9.182, 21.883], [9.96, 6.454, 21.688], [8.213, 6.414, 23.644], [2.854, 8.15, 17.897], [6.543, 0.862, 19.539], [6.459, 1.204, 21.679], [4.712, 8.851, 23.691], [6.462, 7.706, 23.27], [4.945, 1.156, 14.863], [10.321, 2.732, 18.443], [9.961, 7.71, 23.267], [5.061, 2.289, 19.197], [4.948, 7.66, 19.185], [6.459, 2.456, 23.263], [8.213, 5.044, 22.171], [4.711, 6.411, 23.648], [0.324, 2.228, 12.732], [4.686, 3.559, 16.366], [8.142, 3.17, 16.501], [3.224, 0.213, 17.792], [0.33, 9.242, 14.132], [9.628, 1.331, 16.049], [10.215, 7.125, 13.409], [8.532, 1.634, 14.064], [3.452, 6.873, 15.881], [9.861, 5.317, 18.03], [7.537, 7.053, 13.68], [6.484, 4.914, 18.189], [6.473, 2.772, 14.988], [3.158, 1.774, 15.985], [9.872, 10.366, 17.943], [5.084, 7.015, 13.863], [10.157, 6.138, 15.665], [1.114, 7.828, 19.705], [5.324, 9.716, 13.951]]}, "structure_after_r2SCAN": {"cell_angstrom": [10.5, 10.5, 29.0], "elements": "O Si O Si O O O O O O Si O Si O O O O Si O Si O O O Si O O Si O O O O Si Si Si O O Si O Si O O O O O O O Si Si Si O Si O Si Si O Si O O O O Si O Si Si O O O O O O Si O O Hf O O O O O O O Hf O O Hf O O Hf Hf Hf Hf O O O O O Hf O O O O O Hf O Hf Hf Hf O Hf O Hf Hf O O O Hf O Hf Hf O O O O Hf O O O O O O Hf O O Hf O O Hf O O Hf Hf O O O O O Ca Ca O O Ca O Ca O Ca Ca O O La O La", "tags": "10001100010110110101101110011001111100011100111000100111100001000000010011211212221112221112221121211221212112211211211221221222211222112112221111111111111111111", "positions_angstrom": [[1.094, 3.151, 10.347], [8.499, 0.38, 6.525], [6.005, 5.307, 8.117], [9.253, 5.872, 7.06], [9.778, 10.403, 12.183], [7.038, 3.616, 9.897], [2.183, 1.842, 8.306], [8.112, 10.235, 7.968], [0.698, 2.908, 6.385], [6.331, 9.043, 9.546], [9.8, 2.844, 7.232], [10.223, 6.245, 10.765], [0.979, 1.861, 9.385], [5.594, 0.103, 7.499], [2.959, 2.99, 12.115], [9.891, 8.783, 9.993], [1.512, 9.627, 7.974], [6.616, 8.156, 10.878], [10.091, 1.973, 8.569], [9.307, 7.252, 9.889], [4.44, 3.929, 9.985], [7.318, 10.379, 5.513], [6.66, 1.039, 9.807], [4.409, 3.535, 11.576], [6.956, 8.904, 12.262], [7.854, 5.862, 6.228], [1.434, 7.113, 6.211], [1.9, 0.226, 15.591], [2.906, 8.368, 9.893], [1.994, 0.681, 5.945], [9.397, 4.352, 7.599], [2.862, 8.487, 11.504], [9.411, 1.456, 12.645], [1.344, 3.296, 11.939], [3.779, 9.567, 12.204], [5.396, 7.092, 11.084], [5.011, 2.874, 6.31], [5.503, 6.865, 6.01], [4.252, 7.87, 6.018], [7.874, 7.182, 10.591], [3.09, 7.011, 12.188], [0.923, 0.51, 10.251], [9.069, 6.907, 8.323], [4.816, 9.271, 5.302], [1.3, 8.932, 11.778], [4.696, 4.867, 12.428], [6.975, 2.263, 10.794], [2.5, 8.381, 8.366], [2.096, 2.129, 6.701], [8.59, 2.023, 6.503], [4.638, 6.491, 12.389], [5.71, 4.23, 5.729], [5.738, 3.947, 8.993], [10.135, 5.816, 12.361], [8.383, 2.069, 11.538], [0.179, 9.784, 10.968], [0.907, 4.742, 12.516], [1.685, 7.072, 7.83], [0.053, 6.23, 6.092], [9.991, 10.393, 6.219], [1.025, 9.971, 6.444], [5.671, 2.483, 11.808], [6.66, 10.376, 8.68], [6.28, 5.552, 6.516], [3.852, 8.416, 7.484], [5.303, 1.534, 5.428], [3.381, 3.003, 6.276], [5.571, 2.79, 7.855], [1.128, 8.597, 5.616], [8.766, 5.239, 12.961], [5.718, 0.02, 5.875], [2.946, 6.941, 5.525], [3.432, 2.806, 18.246], [9.056, 8.757, 17.034], [7.24, 9.096, 21.663], [5.423, 5.194, 19.866], [10.898, 7.852, 17.44], [7.238, 3.85, 21.664], [1.928, 4.366, 15.974], [8.991, 3.524, 23.475], [8.99, 8.775, 23.476], [5.488, 4.964, 21.958], [2.054, 7.923, 15.444], [2.033, 0.373, 19.744], [10.615, 1.027, 19.306], [10.739, 9.098, 21.659], [1.997, 1.081, 23.422], [8.989, 10.212, 21.949], [1.965, 4.185, 17.911], [3.886, 1.142, 19.296], [9.114, 3.887, 18.056], [10.742, 1.123, 21.468], [5.491, 1.081, 23.422], [3.736, 3.851, 21.665], [8.715, 2.172, 19.004], [9.638, 9.658, 15.418], [5.49, 10.211, 21.95], [5.436, 10.307, 19.779], [1.987, 3.521, 23.483], [8.642, 7.152, 15.962], [5.558, 8.566, 15.9], [7.239, 6.374, 21.473], [3.739, 7.627, 23.054], [9.04, 5.182, 19.874], [3.738, 2.374, 23.05], [5.321, 3.985, 18.064], [10.74, 2.377, 23.05], [3.762, 5.436, 17.788], [1.935, 9.265, 16.984], [1.985, 8.774, 23.477], [1.989, 4.962, 21.957], [10.698, 6.757, 19.313], [7.324, 9.981, 17.746], [3.742, 1.128, 21.462], [9.023, 10.347, 19.909], [3.617, 6.747, 19.35], [5.485, 3.522, 23.478], [7.266, 6.334, 19.397], [5.354, 9.162, 17.707], [10.742, 3.846, 21.664], [8.982, 1.084, 23.42], [2.011, 5.218, 19.755], [1.995, 6.334, 23.426], [1.988, 10.214, 21.949], [8.793, 7.602, 18.962], [3.744, 6.377, 21.47], [3.738, 9.102, 21.668], [10.739, 6.373, 21.473], [8.991, 6.333, 23.428], [3.54, 8.101, 17.716], [7.295, 0.792, 19.326], [7.237, 1.124, 21.464], [5.49, 8.771, 23.476], [7.24, 7.625, 23.054], [5.44, 1.252, 14.736], [11.068, 2.718, 18.254], [10.74, 7.63, 23.052], [5.81, 2.195, 18.925], [5.699, 7.584, 18.957], [7.237, 2.376, 23.048], [8.991, 4.963, 21.955], [5.489, 6.331, 23.432], [0.406, 2.179, 12.683], [5.341, 3.696, 16.174], [8.938, 3.308, 16.247], [3.878, 0.134, 17.56], [0.801, 9.222, 13.994], [10.267, 1.355, 15.83], [10.406, 7.103, 13.353], [8.767, 1.521, 14.075], [4.076, 6.741, 15.756], [10.649, 5.301, 17.834], [7.802, 7.117, 13.805], [7.24, 4.847, 18.01], [7.049, 2.846, 14.869], [3.69, 1.946, 15.812], [10.665, 10.378, 17.725], [5.296, 6.967, 13.77], [10.818, 6.13, 15.523], [1.893, 7.752, 19.644], [5.408, 9.793, 13.817]]}, "run_times": ["melt and quench of 2 cells with the learned potential PET-MAD, 64 runs (161 atoms): 1,942 to 5,912 s each on 4 vCPUs (AMD EPYC, Intel Xeon).", "r²SCAN relaxation, 128 runs (161 atoms): 113 to 760 s each on 16 vCPUs (AMD EPYC, Intel Xeon).", "HSE06 single point, 4 runs (161 atoms): 579 to 783 s each on 16 vCPUs (AMD EPYC, Intel Xeon)."]}